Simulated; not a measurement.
{"formula": "Hf4CuSi3", "space_group": "Pmm2", "property": "optical response and colour of a metal", "method": {"name": "r²SCAN", "program": "dft", "known_error": "In our tests on 21 metals, its reflectance near 633 nm missed the measured one by 4 percentage points in the median, but by 19 to 28 in copper, TiN and AuAl₂, and in an earlier test by 38 in VN."}, "notes": ["The spectrum is that of independent particles, without local fields or spin–orbit coupling. The free electrons' damping isn't calculated, but taken as 0.1 eV. The transitions between bands are smeared by 0.1 eV, and their lifetimes, which would smooth peaks and dips, are left out.", "A reflectance is a flat surface's at normal incidence, and the colour is that of its mirror reflection in daylight. They and ε are means over polarisations. The film is free-standing and has that mean ε, and the sunlight is AM1.5G. The sphere is far smaller than the wavelength, and a value for a range is a mean over photon energy.", "The lowest plasmon is taken as the first energy at which ε₁ rises through zero with an ε₂ under 2, or under 5 if that zero is sharp. The strongest peak of energy loss can lie far higher. Over 8 eV ε₁ often grazes zero, so the plasmon can be many eV wide, and another zero could have counted. Its energy hasn't been tested against measurement."], "structure": {"cell": {"a": 3.693, "b": 3.713, "c": 9.929}, "sites": [["Hf", "1a", 0, 0, 0], ["Hf", "1b", 0, 0.5, 0.294], ["Hf", "1c", 0.5, 0, 0.4966], ["Hf", "1d", 0.5, 0.5, 0.7949], ["Cu", "1a", 0, 0, 0.7188], ["Si", "1b", 0, 0.5, 0.5738], ["Si", "1c", 0.5, 0, 0.2257], ["Si", "1d", 0.5, 0.5, 0.0665]], "relaxed_in": "r²SCAN", "starting_structure": "a calculated one from the Materials Project"}, "values": {"unscreened_plasma_energy_of_free_electrons_eV": 3.69, "least_unscreened_plasma_energy_over_polarisations_eV": 2.6, "polarisation_of_plasmon_and_onset": "along b", "lowest_plasmon_eV": 18.12, "interband_onset_eV": null, "reflectance_percent": {"450 nm": 46, "550 nm": 48, "633 nm": 50, "650 nm": 50}, "permittivity_at_633_nm": {"ε1": 5.0, "ε2": 20}, "interband_ε2": {"0.5 eV": 44, "0.75 eV": 23, "1 eV": 27, "1.25 eV": 25, "1.5 eV": 21, "2 eV": 19, "3 eV": 15, "5 eV": 10}, "colour_CIELAB": {"L*": 75, "a*": 1, "b*": 3, "C*": 3}, "sunlight_absorbed_by_an_opaque_piece_percent": 48, "daylight_through_a_10_nm_film_percent": 26, "width_of_hyperbolic_range_eV": 0.0, "absorption_of_a_small_sphere_in_water_um2_per_um3": {"400 to 700 nm": 13, "700 to 1350 nm": 5.6}, "mean_interband_ε2_from_800_to_2500_nm": 26}, "ground_state": {"method": "r²SCAN", "program": "dft", "energy_above_hull_meV_per_atom": 45, "magnetic_order": "none"}, "notes_on_the_results": {"notes": ["The free electrons' plasma energy is 3.69 eV (3.8 along a, 4.5 along b and 2.6 along c). The plasmon is given for light polarised along b, where the crystal conducts best. That polarisation's ε₁ first rises through zero at 1.14 eV, but with an ε₂ of 23 that is too damped to count as a plasmon. The lowest zero that is sharp, or has little loss, is the plasmon at 18.12 eV.", "For light polarised along b, the ε₂ of the transitions between bands is already over 1 at 0.3 eV, the lowest energy that is looked at, so no onset is given. A clear window, in which it stays under 1 just above the plasmon, is looked for only where the plasmon lies under 5 eV.", "At 633 nm, depending on the polarisation, it reflects 50% along a, 49% along b and 52% along c, a contrast of 3 points.", "The absorption of a small sphere of it in water has no strong, clear peak between 0.5 and 5 eV, but rises to 45 μm² per μm³ by 5 eV. The sphere's plasmon needs ε₁ near −3.5 and a small ε₂.", "From 4.88 eV to 6.31 eV, ε₁ is negative for one polarisation and positive for another, and that is the widest of several such stretches. But to count as hyperbolic it has to be larger in size than ε₂ in both, and no such range is 0.05 eV wide. Within that stretch it comes nearest at 5.72 eV, where ε is −1.8 + 9.0i along a, 0.63 + 9.6i along b and 2.1 + 10i along c."]}, "run_times": {"this_property": ["r²SCAN single point with independent-particle optics (8 atoms, 432 k-points, 216-point k-mesh for the optics, 130 bands, k·p interpolation between the k-points): 1.7 min on 4 vCPUs (AMD EPYC)."]}}